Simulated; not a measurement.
{"formula": "CdAu2F12", "space_group": "C2/c", "property": "relaxed structure and formation energy", "method": {"name": "r²SCAN", "program": "our DFT code", "known_error": "On oxides and halides in our tests, it missed measured formation enthalpies by 0.07 eV per atom and volumes by 1% on average. Its competing phases and elements may have used any of our builds. Put on one zero, their energies agreed within 0.13 meV per atom in nine of ten, but about one magnetic run in fifty ended in another state."}, "notes": ["DFT took every step of the relaxation. No distortion of lower symmetry was looked for, except any that an order of spins or orbitals brings, so the crystal may be unstable against one.", "The values with spin–orbit coupling rest on a further run, with no atom moved. All the others leave it out. In our tests on six compounds, our DFT code and VASP differed by 0.01 eV per atom on average in the coupling's effect on the formation energy.", "The hull is built from a list of measured and predicted phases of these elements, in the same method. Most of those were relaxed by a learned potential and then loosely by DFT, which in a few left the potential's cell as it was.", "In our tests the cohesive energies of 22 transition metals missed by 0.4 eV per atom on average, and a compound carries its elements' errors in proportion.", "A label such as F1 counts that element's sites, in the structure's order.", "The formation energy is relative to hcp Cd, fcc Au and F₂ molecules.", "Our list of phases has no other structure of this formula, so none was compared.", "In our tests on compounds of Rh, Ir, Pd, Pt or Au with oxygen or a halogen, the gap in r²SCAN was typically 30 to 50% narrower than HSE06's, which may itself be too wide."], "caution": "Some of these results are doubtful; see the notes after them.", "structure": {"cell": {"a": 11.291, "b": 8.792, "c": 10.025, "beta": 118.31}, "sites": [["Cd", "4e", 0, 0.1835, 0.25], ["Au", "8f", 0.2509, 0.4988, 0.8679], ["F", "8f", 0.1359, 0.3497, 0.2232], ["F", "8f", 0.1335, 0.0088, 0.2265], ["F", "8f", 0.1354, 0.146, 0.9907], ["F", "8f", 0.1376, 0.4873, 0.4578], ["F", "8f", 0.1372, 0.1601, 0.4984], ["F", "8f", 0.1417, 0.3449, 0.7372]], "relaxed_in": "r²SCAN", "before_relaxation": {"source": "a measured one from the Crystallography Open Database", "space_group": "C2/c", "cell": {"a": 11.167, "b": 8.767, "c": 10.08, "beta": 118.03}, "sites": [["Cd", "4e", 0, 0.1742, 0.25], ["Au", "8f", 0.2496, 0.4975, 0.8708], ["F", "8f", 0.1335, 0.3511, 0.2315], ["F", "8f", 0.1344, 0.0048, 0.2234], ["F", "8f", 0.1348, 0.1478, 0.9926], ["F", "8f", 0.137, 0.4969, 0.4637], ["F", "8f", 0.1389, 0.1565, 0.4944], ["F", "8f", 0.1405, 0.3447, 0.7403]]}}, "values": {"formation_energy_eV_per_atom": -1.332, "energy_above_hull_meV_per_atom": 0, "cohesive_energy_eV_per_atom": 2.56, "band_gap_eV": 2.55, "gap_is_direct": true, "least_direct_gap_eV": 2.55, "density_g_per_cm3": 5.57, "volume_Å3_per_atom": 14.6, "magnetic_order": "none", "formation_energy_with_spin_orbit_eV_per_atom": -1.367, "band_gap_with_spin_orbit_eV": 2.51, "least_direct_gap_with_spin_orbit_eV": 2.52, "dimensions_of_bonding": 3, "is_polar": false, "nearest_neighbours_Å": {"Au–F": 1.88, "Cd–F": 2.23}, "neighbours": {"Cd": "6 F (4 at 2.23 and 2 at 2.24 Å) [CdF₆ octahedron, angles 84 to 98°]", "Au": "6 F at 1.88 to 1.95 Å [AuF₆ octahedron, angles 87 to 93°]", "F1, F2 and F5": "1 Au at 1.94 to 1.95 Å and 1 Cd at 2.23 to 2.24 Å (Au–F–Cd 128 to 136°)", "F3, F4 and F6": "1 Au at 1.88 to 1.89 Å"}, "shortest_distances_of_other_pairs_Å": {"Cd–Au": 3.75}, "lowest_mixture_of_other_formulas": [{"formula": "AuF5", "space_group": "P2_1/c", "share_of_atoms": 0.8, "formation_energy_eV_per_atom": -0.942, "structure_is_by_analogy": true}, {"formula": "CdF2", "space_group": "Fm-3m", "share_of_atoms": 0.2, "formation_energy_eV_per_atom": -2.495, "structure_is_from": "the Materials Project"}], "energy_above_that_mixture_meV_per_atom": -79, "lower_form_from_a_second_start": {"space_group": "C2/c", "cell": {"a": 11.143, "b": 9.208, "c": 9.591, "beta": 120.11}, "sites": [["Cd", "4e", 0, 0.2297, 0.25], ["Au", "8f", 0.25, 0.5052, 0.8508], ["F", "8f", 0.1491, 0.3473, 0.1889], ["F", "8f", 0.1304, 0.0403, 0.2342], ["F", "8f", 0.1528, 0.1342, 0.9868], ["F", "8f", 0.1272, 0.4402, 0.426], ["F", "8f", 0.1227, 0.1546, 0.5105], ["F", "8f", 0.1235, 0.3633, 0.716]]}}, "measured": ["Measured at an unlisted temperature: a = 11.167 Å, b = 8.767 Å, c = 10.080 Å and β = 118.03° (Mazej and Goreshnik, Solid State Sciences, 2006; COD 1510372). The relaxed volume is 0.6% larger. In the measured cell, the relaxed fractional coordinates put every atom within 0.11 Å of its measured place.", "Measured: volume 14.52 Å³/atom (diffraction)."], "notes_on_the_results": {"notes": ["Through its 6 F, Cd shares corners with 6 Au. Through its 6 F, Au shares corners with 3 Cd.", "Started from a learned potential's guess instead, DFT relaxes the crystal into another form, with space group C2/c and 14.19 Å³ per atom, which is 4 meV per atom lower.", "Neighbours in that form: Cd has 8 F at 2.27 to 2.49 Å. Au has 6 F at 1.88 to 1.94 Å [AuF₆ octahedron, angles 83 to 95°]. F1, F2, F4 and F5 have 1 Au at 1.91 to 1.94 Å and 1 Cd at 2.27 to 2.49 Å (Au–F–Cd 103 to 143°). F3 and F6 have 1 Au at 1.88 Å. The shortest Cd–Au distance is 3.46 Å.", "The other values and the later notes are of the crystal, and not of that form.", "The AuF₅ in the mixture lies 9 meV per atom below a measured form, which is in space group Pnma (COD 1510145).", "No moments survive from a start with parallel spins.", "The band gap is direct, at the zone-boundary point k = (0.5, 0.5, 0). The valence bands are as high at Γ, to within 0.01 eV. Here k is in the reciprocal axes of the conventional cell."]}, "run_times": {"relaxation_and_ground_state": ["Our DFT code, r²SCAN single point, 4 runs (30 atoms): from 14 s (36 k-points, spin-polarised) to 16 s (100 k-points) on 16 vCPUs (AMD EPYC), summing to 58 s.", "Our DFT code, r²SCAN single point (30 atoms, 16 k-points): 11 s on 4 vCPUs (AMD EPYC).", "Our DFT code, r²SCAN relaxation, 3 runs (30 atoms): from 10 s (16 k-points, 5 steps) to 19 s (36 k-points, 7 steps) on 16 vCPUs (AMD EPYC), summing to 45 s.", "Our DFT code, r²SCAN single point with band energies, 2 runs (30 atoms, 36 k-points): 10 s (bands at 15 k-points) and 16 s (bands at 43 k-points) on 16 vCPUs (AMD EPYC).", "Our DFT code, r²SCAN+SOC single point with band energies (30 atoms, 16 k-points, bands at 11 k-points): 22 s on 16 vCPUs (AMD EPYC).", "Together these used 41 vCPU-minutes."]}}